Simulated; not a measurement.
{"formula": "Rb2LaBiSe4", "space_group": "P2/m", "property": "relaxed structure and formation energy", "method": {"name": "r²SCAN+rVV10", "program": "dft"}, "notes": ["A learned potential took the relaxation's first steps, and DFT finished it. No distortion of lower symmetry was looked for, except any that an order of spins or orbitals brings, so the crystal may be unstable against one.", "The values with spin–orbit coupling rest on a further run, with no atom moved. All the others leave it out. In our tests on four compounds of Pb, formation energies lay 0.12 eV per atom below measured enthalpies on average without the coupling, and 0.03 below with it.", "The hull is built from a list of measured and predicted phases of these elements, in the same method. Most of those were relaxed by a learned potential and then loosely by DFT, which in a few left the potential's cell as it was.", "Without spin–orbit coupling, which lowers free atoms of Tl, Pb, Bi and Po, the cohesive energy is too high.", "A label such as Rb1 counts that element's sites, in the structure's order.", "The formation energy is relative to bcc Rb, double hcp La, rhombohedral Bi and trigonal Se.", "Our list of phases has no other structure of this formula, so none was compared.", "Without spin–orbit coupling, the gap in r²SCAN+rVV10 of a compound of Pb, Bi or Po can be far wider than the real one, as it is in PbTe and Bi₂Te₃.", "With spin–orbit coupling a gap in r²SCAN+rVV10 is usually too narrow, so it needn't be nearer the real one than the gap without."], "values": {"formation_energy_eV_per_atom": -1.499, "energy_above_hull_meV_per_atom": 3, "cohesive_energy_eV_per_atom": 3.9, "band_gap_eV": 2.08, "gap_is_direct": false, "least_direct_gap_eV": 2.22, "density_g_per_cm3": 5.31, "volume_Å3_per_atom": 32.63, "magnetic_order": "none", "formation_energy_with_spin_orbit_eV_per_atom": -1.46, "band_gap_with_spin_orbit_eV": 1.65, "least_direct_gap_with_spin_orbit_eV": 1.74, "dimensions_of_bonding": 3, "is_polar": false, "nearest_neighbours_Å": {"Bi–Se": 2.97, "La–Se": 3.01, "Rb–Se": 3.41}, "neighbours": {"Rb1": "6 Se at 3.45 Å [RbSe₆ octahedron, angles 79 to 101°]", "Rb2": "6 Se (2 at 3.41 and 4 at 3.42 Å) [RbSe₆ octahedron, angles 78 to 102°]", "La": "6 Se (4 at 3.01 and 2 at 3.02 Å) [LaSe₆ octahedron, angles 86 to 94°]", "Bi": "6 Se (2 at 2.97 and 4 at 2.98 Å) [BiSe₆ octahedron, angles 86 to 94°]", "Se1": "1 Bi at 2.97 Å, 2 La at 3.01 Å and 3 Rb (2 at 3.42 and 1 at 3.45 Å)", "Se2": "2 Bi at 2.98 Å, 1 La at 3.02 Å and 3 Rb (1 at 3.41 and 2 at 3.45 Å)"}, "lowest_mixture_of_other_formulas": [{"formula": "RbBiSe2", "space_group": "R-3m", "share_of_atoms": 0.5, "formation_energy_eV_per_atom": -0.917, "structure_is_by_analogy": true}, {"formula": "RbLaSe2", "space_group": "R-3m", "share_of_atoms": 0.5, "formation_energy_eV_per_atom": -2.088, "structure_is_from": "the Materials Project"}], "energy_above_that_mixture_meV_per_atom": 3}, "structure": {"cell": {"a": 7.557, "b": 4.369, "c": 8.3, "beta": 107.7}, "sites": [["Rb", "1a", 0, 0, 0], ["Rb", "1e", 0.5, 0.5, 0], ["La", "1f", 0, 0.5, 0.5], ["Bi", "1g", 0.5, 0, 0.5], ["Se", "2m", 0.2393, 0, 0.7057], ["Se", "2n", 0.269, 0.5, 0.295]], "relaxed_in": "r²SCAN+rVV10", "before_relaxation": {"source": "a calculated one from the Alexandria database", "space_group": "P2/m", "cell": {"a": 7.63, "b": 4.421, "c": 8.415, "beta": 107.67}, "sites": [["Rb", "1a", 0, 0, 0], ["Rb", "1e", 0.5, 0.5, 0], ["La", "1f", 0, 0.5, 0.5], ["Bi", "1g", 0.5, 0, 0.5], ["Se", "2m", 0.2372, 0, 0.7025], ["Se", "2n", 0.2692, 0.5, 0.2979]]}}, "notes_on_the_results": {"notes": ["Through its 6 Se, La shares edges with 2 La and 4 Bi. Through its 6 Se, Bi shares edges with 4 La and 2 Bi. That count leaves out Rb.", "No moments survive from a start with parallel spins.", "The band gap is indirect, from the zone-boundary point k = (0, 0.5, 0.5) to the zone-boundary point k = (0, 0, 0.5). The least direct gap lies at the zone-boundary point k = (0.5, 0, 0). Here k is in the reciprocal axes of the conventional cell."], "on_the_method": {"known_error": "On compounds with a large volume per atom in our tests, it missed measured formation enthalpies by 0.06 eV per atom and volumes by 1.7% on average. Its competing phases and elements may have used any of our builds. Put on one zero, their energies agreed within 0.13 meV per atom in nine of ten, but about one magnetic run in fifty ended in another state."}}, "run_times": {"relaxation_and_ground_state": ["The learned potential PET-MAD, first guess at the structure, which DFT may not use (8 atoms): 14 s on 4 vCPUs (Intel Xeon).", "r²SCAN+rVV10 single point, 3 runs (8 atoms): from 14 s (32 k-points) to 28 s (144 k-points) on 4 vCPUs (Intel Xeon), summing to 63 s.", "r²SCAN+rVV10 relaxation (8 atoms, 36 k-points, 5 steps): 20 s on 4 vCPUs (Intel Xeon).", "r²SCAN+rVV10 single point with band energies (8 atoms, 36 k-points, bands at 97 k-points): 12 s on 16 vCPUs (Intel Xeon).", "r²SCAN+rVV10 single point with band energies (8 atoms, 36 k-points, bands at 53 k-points): 29 s on 4 vCPUs (Intel Xeon).", "r²SCAN+rVV10+SOC single point with band energies, 2 runs (8 atoms, 32 k-points): 9 s (with a search for the band edges over many further k-points) and 20 s (bands at 12 k-points) on 16 vCPUs (Intel Xeon).", "Together these used 19 vCPU-minutes."]}}